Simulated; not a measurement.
{"formula": "CrP3O9", "space_group": "P2_1/c", "property": "magnetic ordering temperature, exchange couplings and magnons", "method": {"name": "r²SCAN+U (U = 1 eV on Cr) fit to collinear orders' energies, with a classical Monte Carlo", "program": "The DFT code and UppASD 6.0.2", "known_error": "On oxides and fluorides with a U it was mostly too low, and came within a quarter of the measured ordering temperature for 7 of 9 in our first test but only 1 of 11 in a second, where it gave 0.1 to 2 times the measured one, and it was far too high for a ferromagnetic iodide."}, "notes": ["These values belong to the calculated collinear order, which may well not be the real one, and another order would have others.", "The couplings are from the energies of collinear orders, with the relaxed crystal held. 14 runs were made, in cells of up to 104 atoms. The k-meshes have 6 to 12 points.", "The magnons are from linear spin-wave theory without anisotropy.", "The Curie–Weiss temperature is much rougher than an ordering temperature, and can have the wrong sign where couplings compete.", "A coupling's neighbours are the number of such pairs that an atom of its first site has, on average.", "With the same couplings, quantum spins S would have mean-field and Curie–Weiss temperatures (S + 1)/S times as large as these classical ones.", "With a U the couplings and magnons may still be too strong. Classical spins order too low, which can hide that in the temperature.", "The remaining notes are on the crystal's structure and ground state.", "In our tests on oxides, the gap in r²SCAN with a U missed measured ones by 0.5 eV on average, and was about as often too wide as too narrow.", "r²SCAN+U can choose the wrong magnetic order, or give one to a crystal that really has none."], "caution": "The crystal's structure or ground state is in some doubt; see the notes after the results.", "values": {"neel_temperature_K": 2.7, "mean_field_temperature_K": 5.1, "curie_weiss_temperature_K": 3.5, "model_keeps_the_order": true, "magnon_bandwidth_meV": 1.7, "fastest_magnon_speed_km_per_s": 0.23, "slowest_magnon_speed_km_per_s": 0.06, "mean_spins_with_what_they_induce_μB": {"Cr": 3.0}, "chief_couplings": [{"pair": "Cr–Cr", "distance_Å": 5.07, "neighbours": 1, "spins": "parallel", "J_meV": 0.48}, {"pair": "Cr–Cr", "distance_Å": 5.42, "neighbours": 2, "spins": "opposed", "J_meV": -0.11}, {"pair": "Cr–Cr", "distance_Å": 6.25, "neighbours": 2, "spins": "parallel", "J_meV": 0.33}, {"pair": "Cr–Cr", "distance_Å": 7.35, "neighbours": 1, "spins": "parallel", "J_meV": -0.02}, {"pair": "Cr–Cr", "distance_Å": 7.96, "neighbours": 2, "spins": "opposed", "J_meV": 0.01}]}, "structure": {"cell": {"a": 6.249, "b": 15.288, "c": 8.342, "beta": 105.94}, "sites": [["Cr", "4e", 0.1181, 0.1371, 0.376], ["P", "4e", 0.1498, 0.0444, 0.7208], ["P", "4e", 0.2067, 0.1609, 0.0161], ["P", "4e", 0.4126, 0.6127, 0.208], ["O", "4e", 0.0531, 0.0111, 0.3397], ["O", "4e", 0.0666, 0.1533, 0.1339], ["O", "4e", 0.1621, 0.0744, 0.9051], ["O", "4e", 0.1729, 0.1221, 0.6193], ["O", "4e", 0.183, 0.2377, 0.9047], ["O", "4e", 0.1976, 0.6595, 0.1442], ["O", "4e", 0.3698, 0.5138, 0.2536], ["O", "4e", 0.4339, 0.1124, 0.4002], ["O", "4e", 0.4648, 0.1518, 0.113]], "relaxed_in": "r²SCAN+U (U = 1 eV on Cr)", "starting_structure": "a measured one from the Crystallography Open Database"}, "ground_state": {"method": "r²SCAN+U", "program": "dft", "energy_above_hull_meV_per_atom": 0, "magnetic_order": "antiferromagnetic", "kind_of_order_is_decided_in_this_method": false}, "notes_on_the_results": {"notes": ["They are fitted to E = −Σ J e·e over pairs of unit vectors, so a positive J favours parallel spins. There are 7 couplings, out to 8.0 Å, which take in those of longer bonds. Of the couplings, 2 are too small to tell from none, and taken as none. The fit misses the energies by 0.01 meV per spin, where those energies span 1.3 meV per spin.", "All of one atom's couplings add up to: Cr +1.32 meV. In such a sum each counts as positive where it favours this order. In the model, parallel spins lie 0.20 meV per spin above this order, with the structure held.", "In the model this order is stable against every small turn, so no spiral, canting or other order lies lower.", "The remaining notes are on the crystal's structure and ground state.", "The magnetic order is undecided, since the lowest states are too close to rank with confidence.", "The gap depends on the order: in r²SCAN+U and on the same k-points, another state, with a net moment of 3.0 μB per formula unit, has a gap that is 0.07 eV narrower."]}, "run_times": {"this_property": ["r²SCAN+U single point, 14 runs (spin-polarised): from 16 s (52 atoms, 12 k-points) to 41 s (104 atoms, 10 k-points) on 16 vCPUs (AMD EPYC), summing to 6.3 min.", "UppASD, classical Heisenberg Monte Carlo temperature scan with the model's ground state and spin waves (4 spins and 16 couplings per cell, supercells of some thousands of spins): 12 s on 16 vCPUs (Intel Xeon).", "Together these used 1.7 vCPU-hours."]}}